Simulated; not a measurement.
{"series": "Knocking atoms off bare TiN(100), then modified (added F: 8 in the cell, or 11.2 per nm²), along the normal", "what_changes": "the kicked atoms", "about": "These values are gathered from the members' own records, and the series may have further members that aren't given here. A pair of members is compared in the methods that have both. The methods disagree on it if two put it in opposite orders, each by more than any stated margin, and it's otherwise too close to tell if one is within that margin. Signs are counted likewise. A percentage is null where the mean size is within the margin. Agreement between methods doesn't show that they're right.", "quantities": [{"quantity": "the least kick that takes it off, in eV", "methods_and_checks": ["Molecular dynamics in r²SCAN in VASP, on few k-points, with each threshold found to within 3%. Where surfaces are compared, each has one site, chosen for its few bonds to the host, and beside a foreign atom if any is. It needn't be the easiest site. A group's atoms all get the same velocity, and the threshold for a recoil of just one of them could be quite different. A sample was searched again in other functionals. Three thresholds in r²SCAN were checked against electron-beam damage. A threshold's largest part is the energy to free an atom, which was checked by 24 elements' cohesive energies, without zero-point or spin–orbit terms. In r²SCAN those are a mean of 0.36 eV (6%) off, and the differences between elements 0.51 eV (25%), of which 94% have the right sign. The three thresholds meet the marks that were set beforehand, and those differences miss theirs, of 20%. Neither check has a surface of this sort, so it's unchecked."], "members": [{"member": "F from atom 48, with 1 bond to Ti", "r²SCAN": 6.28}, {"member": "TiF from atom 40, with 5 bonds to N", "r²SCAN": 9.63}]}, {"quantity": "the frozen removal energy, in eV", "methods_and_checks": ["In VASP, on few k-points. The energy to take the kicked atoms far away with every atom frozen, theirs and the slab's, as single points on the r²SCAN structure. The slab and the free atoms are each neutral, and each the lowest that a few starting spins led to. The other methods start from r²SCAN's electronic states, and only rVV10 has long-range dispersion. Nothing relaxes, so it's more than a desorption energy. It can't be measured."], "members": [{"member": "F from atom 48, with 1 bond to Ti", "r²SCAN": 5.57, "r²SCAN+rVV10": 5.68, "PBEsol": 5.83, "RPBE": 5.21}, {"member": "TiF from atom 40, with 5 bonds to N", "r²SCAN": 8.33, "r²SCAN+rVV10": 8.72, "PBEsol": 9.16, "RPBE": 7.33}], "agreement": {"margin": 0.1, "all methods": {"on_each_member's_sign": {"agree": 2, "disagree": 0}, "on_each_pair's_order": {"agree": 1, "disagree": 0}}, "r²SCAN+rVV10 against r²SCAN": {"on_each_member's_sign": {"agree": 2, "disagree": 0}, "on_each_pair's_order": {"agree": 1, "disagree": 0}, "mean_difference": 0.25, "mean_absolute_difference_as_percent_of_the_mean_size": 3.6, "mean_absolute_difference_in_changes_between_members_as_percent_of_their_mean_size": 10.1}, "PBEsol against r²SCAN": {"on_each_member's_sign": {"agree": 2, "disagree": 0}, "on_each_pair's_order": {"agree": 1, "disagree": 0}, "mean_difference": 0.545, "mean_absolute_difference_as_percent_of_the_mean_size": 7.8, "mean_absolute_difference_in_changes_between_members_as_percent_of_their_mean_size": 20.7}, "RPBE against r²SCAN": {"on_each_member's_sign": {"agree": 2, "disagree": 0}, "on_each_pair's_order": {"agree": 1, "disagree": 0}, "mean_difference": -0.68, "mean_absolute_difference_as_percent_of_the_mean_size": 9.8, "mean_absolute_difference_in_changes_between_members_as_percent_of_their_mean_size": 23.2}}}]}